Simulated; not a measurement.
{"formula": "Mo3Ru", "space_group": "Pm-3n", "property": "Mössbauer parameters", "of": {"nucleus": "99Ru"}, "method": {"name": "r²SCAN", "program": "dft", "known_error": "In our tests its isomer shifts missed 11 measured ones by 0.06 mm/s on average, of a range of 1.9."}, "notes": ["The parameters are for atoms at rest. Velocities are for the γ ray of 89.4 keV.", "The isomer shift is against Ru metal, from the density at the nucleus by a straight line that is fitted to the measured shifts of 11 sites. Four of those are complex ions, which we calculated in salts of our own choice."], "structure": {"cell": {"a": 4.957}, "sites": [["Mo", "6c", 0.25, 0, 0.5], ["Ru", "2a", 0, 0, 0]], "relaxed_in": "r²SCAN", "starting_structure": "a calculated one from the Alexandria database"}, "values": {"sites": {"Ru": {"isomer_shift_mm_per_s": 0.16, "quadrupole_coupling_mm_per_s": 0}}}, "ground_state": {"method": "r²SCAN", "program": "dft", "energy_above_hull_meV_per_atom": 72, "magnetic_order": "none"}, "notes_on_the_results": {"notes": ["By Löwdin's projections, Ru's d orbitals hold 7.18 electrons. These counts move charge from anions to cations, so they compare only between sites with like neighbours, and to about 0.03 electron."]}, "run_times": {"this_property": ["r²SCAN single point with electric field gradients, 2 runs (8 atoms): 23 s (1,458 k-points) and 35 s (3,456 k-points) on 4 vCPUs (Intel Xeon).", "r²SCAN single point (8 atoms, 686 k-points): 10 s on 4 vCPUs (Intel Xeon).", "Together these used 4.5 vCPU-minutes."]}}